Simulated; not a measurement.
{"series": "on bare Ir(111): first a precursor of Si dissociates at its bond to F; and in this step the two parts join again and leave", "what_changes": "the rest of the precursor", "about": "These values are gathered from the members' own records, and the series may have further members that aren't given here. A pair of members is compared in the methods that have both. The methods disagree on it if two put it in opposite orders, each by more than any stated margin, and it's otherwise too close to tell if one is within that margin. Signs are counted likewise. A percentage is null where the mean size is within the margin. Agreement between methods doesn't show that they're right.", "quantities": [{"quantity": "the barrier from the lowest earlier minimum on the surface to the saddle, in eV", "methods_and_checks": ["Plane-wave PAW DFT on slabs in the DFT code, with no zero-point terms. A learned potential proposed the structures, r²SCAN+rVV10 converged them, and any other method is a single point on those. This sort of step hasn't been checked against measurements. Where 17 of our saddles' energies from the gas were set against experiments, mostly for small molecules on silicon and metals, r²SCAN+rVV10 was off by 0.38 eV on average (70% of their mean size), and too low in 16. On the same structures the error was 0.30 eV (55%) in rev-vdW-DF2, 0.28 eV (51%) in RPBE. RPBE has no dispersion term, so can put a state that dispersion binds, as it does a large adsorbed molecule, far too high. The methods' agreement is therefore also counted without it."], "members": [{"member": "SiF₄", "r²SCAN+rVV10": 0.39, "rev-vdW-DF2": 0.39, "RPBE": 0.42}, {"member": "SiMe₃F", "note": "Its own record lists a doubt. No saddle was sought for its molecule's release from the metal.", "r²SCAN+rVV10": 0.55, "rev-vdW-DF2": 0.55, "RPBE": 0.66}], "agreement": {"margin": 0.03, "all methods but RPBE": {"on_each_member's_sign": {"agree": 2, "disagree": 0}, "on_each_pair's_order": {"agree": 1, "disagree": 0}}, "all methods": {"on_each_member's_sign": {"agree": 2, "disagree": 0}, "on_each_pair's_order": {"agree": 1, "disagree": 0}}, "rev-vdW-DF2 against r²SCAN+rVV10": {"on_each_member's_sign": {"agree": 2, "disagree": 0}, "on_each_pair's_order": {"agree": 1, "disagree": 0}, "mean_difference": 0.0, "mean_absolute_difference_as_percent_of_the_mean_size": 0.0, "mean_absolute_difference_in_changes_between_members_as_percent_of_their_mean_size": 0.0}, "RPBE against r²SCAN+rVV10": {"on_each_member's_sign": {"agree": 2, "disagree": 0}, "on_each_pair's_order": {"agree": 1, "disagree": 0}, "mean_difference": 0.07, "mean_absolute_difference_as_percent_of_the_mean_size": 14.9, "mean_absolute_difference_in_changes_between_members_as_percent_of_their_mean_size": 50.0}}}, {"quantity": "the reaction energy, in eV", "methods_and_checks": ["Plane-wave PAW DFT on slabs in the DFT code, with no zero-point terms. A learned potential proposed the structures, r²SCAN+rVV10 converged them, and any other method is a single point on those. This sort of step hasn't been checked against measurements. Where 17 of our saddles' energies from the gas were set against experiments, mostly for small molecules on silicon and metals, r²SCAN+rVV10 was off by 0.38 eV on average (70% of their mean size), and too low in 16. On the same structures the error was 0.30 eV (55%) in rev-vdW-DF2, 0.28 eV (51%) in RPBE. RPBE has no dispersion term, so can put a state that dispersion binds, as it does a large adsorbed molecule, far too high. The methods' agreement is therefore also counted without it."], "members": [{"member": "SiF₄", "rev-vdW-DF2": -0.45, "RPBE": -1.18}, {"member": "SiMe₃F", "note": "Its own record lists a doubt. No saddle was sought for its molecule's release from the metal.", "r²SCAN+rVV10": -0.09, "rev-vdW-DF2": -0.31, "RPBE": -1.49}]}]}